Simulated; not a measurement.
{"formula": "SrMnF6", "space_group": "P-31c", "property": "magnetic ground state among collinear orders", "method": {"name": "r²SCAN+U (U = 1.7 eV on Mn)", "program": "dft", "known_error": "On oxides and halides with a U in our tests, it told rightly whether a magnet has a net moment or is an antiferromagnet in 158 of 184, missed measured ordered moments by 0.3 μB on average, and gave an order to 10 of 11 that really have none. Its competing phases and elements may have used any of our builds. Put on one zero, their energies agreed within 0.13 meV per atom in nine of ten, but about one magnetic run in fifty ended in another state."}, "notes": ["The moments are spins alone, and a site's is that within a sphere whose radius is about 0.4 of its atom's shortest bond.", "In our tests on five chlorides and bromides, the gap in r²SCAN with a U was up to 1.5 eV too narrow. We have tested no fluoride, whose gap may be several eV too narrow."], "caution": "Some of these results are doubtful; see the notes after them.", "structure": {"cell": {"a": 5.219, "c": 9.823}, "sites": [["Sr", "2c", "1/3", "2/3", 0.25], ["Mn", "2b", 0, 0, 0], ["F", "12i", 0.0308, 0.2961, 0.6072]], "relaxed_in": "r²SCAN+U (U = 1.7 eV on Mn)", "starting_structure": "a calculated one from the Alexandria database"}, "values": {"magnetic_order": "antiferromagnetic", "kind_of_order_is_decided_in_this_method": false, "net_moment_μB_per_formula_unit": 0.0, "site_moments_μB": {"Mn": [2.5, -2.5]}, "list_of_orders": [{"order": "spins opposed in all of the Mn–Mn pairs at 4.91 Å and 2/3 at 5.22 Å", "energy_meV_per_magnetic_atom": -0.3}, {"order": "the ground state's order (spins opposed in all of the Mn–Mn pairs at 4.91 Å and none at 5.22 Å)", "energy_meV_per_magnetic_atom": -0.2}, {"order": "spins opposed in half of the Mn–Mn pairs at 4.91 Å and 2/3 at 5.22 Å", "energy_meV_per_magnetic_atom": -0.1}, {"order": "spins opposed in half of the Mn–Mn pairs at 4.91 Å and none at 5.22 Å", "energy_meV_per_magnetic_atom": -0.1}, {"order": "parallel spins", "energy_meV_per_magnetic_atom": 0}]}, "ground_state": {"method": "r²SCAN+U", "program": "dft", "energy_above_hull_meV_per_atom": 31}, "notes_on_the_results": {"notes": ["By their coarse meshes of k-points, the list's energies can be several meV off.", "The lowest orders that were compared lie within 1 meV per magnetic atom of each other, so in this method the crystal would order only below about 10 K, if at all, unless other pairs of spins couple more strongly.", "The crystal lies 31 meV per atom above another structure of this formula, one built by analogy with a form of SrCrF₆, in space group R-3m.", "The magnetic order is undecided, since the lowest states are too close to rank with confidence. One of them has a net moment of 3.0 μB per formula unit, and the values are for another. Spins are opposed in all of the Mn–Mn pairs at 4.91 Å and in none at 5.22 Å. The spins form alternating (001) layers, 4.9 Å apart.", "This is the lowest state found from eight collinear starts. The list's distances and energies, per Mn, are from rougher runs with fewer k-points, on the structure relaxed from parallel spins. With the full k-points, and relaxed only where that promised a gain, this state lies 0.2 meV per Mn below parallel spins. Relaxing this order promised next to no gain, so its structure is the one to which the parallel start relaxed. The gap depends on the order: in r²SCAN+U and on the same k-points, another state, with a net moment of 3.0 μB per formula unit, has a gap that is 0.19 eV narrower. The list leaves out further states, from 0.0 up."]}}